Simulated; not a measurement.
{"formula": "TmNi2Al3", "space_group": "P6/mmm", "property": "orbital make-up of the electronic states", "method": {"name": "r²SCAN, with Löwdin's projections of the states", "program": "our DFT code", "known_error": "In our tests on 61 crystals, our DFT code and VASP agreed within 0.05 eV on a centre and 1 point on a share nine times in ten, but another choice of orbitals often changes a share by 10 to 60% of itself, and typically moves a centre by 0.1 eV, or by 0.3 for an early metal's d and 0.7 for a metal's p."}, "notes": ["Our DFT code projects the states on free atoms' orbitals, made orthogonal by Löwdin's method, and our own script averages over energy, so counts and shares are approximate.", "A shell's centre is the mean energy of the middle 80% of its filled states, over all its element's atoms, and its marks are the means around their 10% and 90% points. Its count includes its share of the bonds, so a formally empty shell has one too.", "Energies are from the Fermi level, and states are counted down to −12 eV, or −17 for Tm 5d and Al 3p. A shell may have gaps between its marks, so its centre is a mean and needn't be a level. Weight in a distant band can pull a mark far out, and the centre too.", "Densities of states are of both spins, and are converged to about 5%, except beside narrow peaks and in dips. Those at the Fermi level are averaged over about 0.1 eV, so beside a steep edge they take in its tail.", "The rest of the states lies in shells that aren't named, such as most elements' outer s, or in no orbital, as between the atoms. Most metals' empty p shells aren't projected on, so their neighbours' counts and shares take in part of that weight.", "The d shell of Tm is wide enough to take in part of the neighbours' states, so its weight in the filled states and at the Fermi level can be too high.", "The remaining notes are on the crystal's structure and ground state.", "Tm is calculated as trivalent, with its 4f electrons held in the core, so their moment and levels are left out. Its PAW file is pslibrary's, regenerated with an added f projector that was set by agreement with VASP."], "structure": {"cell": {"a": 8.892, "c": 4.037}, "sites": [["Tm", "1a", 0, 0, 0], ["Tm", "2d", "1/3", "2/3", 0.5], ["Ni", "6l", 0.1807, 0.3614, 0], ["Al", "3f", 0.5, 0, 0], ["Al", "6k", 0.2981, 0, 0.5]], "relaxed_in": "r²SCAN", "starting_structure": "a calculated one from the Materials Project"}, "values": {"filled_shells": {"Tm 5d": {"electrons_per_atom": 2.1, "centre_eV": -2.7, "lower_mark_eV": -6.6, "upper_mark_eV": -0.4}, "Ni 3d": {"electrons_per_atom": 8.9, "centre_eV": -2.3, "lower_mark_eV": -3.5, "upper_mark_eV": -1.2}, "Al 3p": {"electrons_per_atom": 2.4, "centre_eV": -3.6, "lower_mark_eV": -7.3, "upper_mark_eV": -0.8}}, "states_at_the_fermi_level_per_eV_per_atom": 0.35, "mean_states_per_eV_per_atom_in_ranges_from_the_fermi_level": {"−1.5 to 0 eV": 0.58, "−0.3 to 0 eV": 0.3, "0 to 0.3 eV": 0.48, "0 to 1.5 eV": 0.39}, "shares_at_the_fermi_level_percent": {"Al 3p": 29, "Ni 3d": 28, "Tm 5d": 25, "the rest": 17}, "states_at_the_fermi_level_per_eV_per_atom_of_its_element": {"Tm 5d": 0.54, "Ni 3d": 0.3, "Al 3p": 0.21}}, "ground_state": {"method": "r²SCAN", "program": "our DFT code", "energy_above_hull_meV_per_atom": 0, "magnetic_order_without_4f_moments": "none"}, "notes_on_the_results": {"notes": ["Within 1.5 eV of the Fermi level the density of states, per eV and atom and averaged over about 0.1 eV, is highest (0.93) at the lower end of that range. Within 1.5 eV of the Fermi level it is lowest (0.26) at the upper end of that range."]}, "run_times": {"this_property": ["Our DFT code, r²SCAN single point with density of states (18 atoms, 225 k-points, 1,296-point k-mesh for the density of states): 23 s on 16 vCPUs (AMD EPYC)."]}}